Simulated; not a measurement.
{"formula": "LaOCl", "space_group": "P4/nmm", "property": "relaxed structure and ground state", "method": {"name": "PBEsol", "program": "dft", "in_general": "The crystal is relaxed with density functional theory in a plane-wave PAW code, using PBEsol, a GGA functional, with spin. DFT starts from a learned potential's guess (PET-MAD or PET-OMat) where that lies near the starting structure, and from the starting structure too where the guess goes far. A few collinear magnetic orders are tried wherever a moment survives, and the relaxation keeps the starting symmetry unless such an order lowers it. All this is at 0 K, for perfectly ordered crystals, without zero-point energy, spin–orbit coupling, a Hubbard U or long-range dispersion forces."}, "structure": {"origin_choice": 2, "cell": {"a": 4.072, "c": 6.844}, "sites": [["La", "2c", 0.25, 0.25, 0.1764], ["O", "2a", 0.75, 0.25, 0], ["Cl", "2c", 0.25, 0.25, 0.6305]], "relaxed_in": "PBEsol", "starting_structure": "a measured one from the Crystallography Open Database", "before_relaxation": {"space_group": "P4/nmm", "origin_choice": 2, "cell": {"a": 4.12, "c": 6.883}, "sites": [["La", "2c", 0.25, 0.25, 0.1756], ["O", "2a", 0.75, 0.25, 0], ["Cl", "2c", 0.25, 0.25, 0.6299]]}}, "values": {"volume_Å3_per_atom": 18.92, "density_g_per_cm3": 5.57, "formation_energy_eV_per_atom": -3.243, "band_gap_eV": 3.92, "least_direct_gap_eV": 3.92, "magnetic_order": "none"}, "measured": ["Measured at 293 K: a = 4.120 Å and c = 6.883 Å (Maslen et al., Acta Crystallographica B, 1996; COD 2101549). The relaxed volume is 2.9% smaller. In the measured cell, the relaxed fractional coordinates put every atom within 0.01 Å of its measured place."], "notes_on_the_results": {"notes": ["Relaxed LaOCl: space group P4/nmm, 6 atoms in the primitive cell, 18.92 Å³ per atom, 5.57 g/cm³", "Neighbours: La has 4 O at 2.37 Å and 5 Cl (1 at 3.11 and 4 at 3.17 Å) [1 more Cl at 3.74 Å]. O has 4 La at 2.37 Å. Cl has 5 La (1 at 3.11 and 4 at 3.17 Å). The shortest La–La distance is 3.76 Å.", "Formation energy: −3.243 eV per atom, from double hcp La (space group P6_3/mmc), O₂ molecules and Cl₂ molecules.", "Magnetism: no moments survive from a start with parallel spins.", "Band gap (PBEsol): 3.92 eV, direct, at Γ."]}, "run_times": {"this_calculation": ["PBEsol single point, 2 runs (6 atoms): 3 s (72 k-points, spin-polarised) and 4 s (384 k-points) on 4 vCPUs (AMD EPYC).", "PBEsol relaxation (6 atoms, 72 k-points, 7 steps): 6 s on 4 vCPUs (AMD EPYC).", "PBEsol single point with band energies, 2 runs (6 atoms, 72 k-points): 3 s (bands at 12 k-points) and 8 s (bands at 70 k-points) on 4 vCPUs.", "Together these used 96 vCPU-seconds."]}}